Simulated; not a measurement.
{"formula": "SrGeTe3", "space_group": "P2_1/c", "property": "relaxed structure and formation energy", "method": {"name": "r²SCAN+rVV10", "program": "dft"}, "notes": ["The values with spin–orbit coupling rest on a further run, with no atom moved. All the others leave it out.", "The hull is built from a list of measured and predicted phases of these elements, in the same method. Most of those were relaxed by a learned potential and then loosely by DFT, which in a few left the potential's cell as it was.", "A label such as Te1 counts that element's sites, in the structure's order.", "The formation energy is relative to fcc Sr (ferromagnetic in r²SCAN+rVV10, unlike the real metal; the moments lower that metal by about 8 meV per Sr atom), diamond Ge and trigonal Te.", "Our list of phases has no other structure of this formula, so none was compared.", "Without spin–orbit coupling, a narrow gap in r²SCAN+rVV10 of a compound of Sb, Te, Hg or Tl can be too wide as well as too narrow."], "caution": "Some of these results are doubtful; see the notes after them.", "structure": {"cell": {"a": 8.554, "b": 11.504, "c": 8.002, "beta": 114.02}, "sites": [["Sr", "4e", 0.137, 0.0465, 0.3196], ["Ge", "4e", 0.2886, 0.6958, 0.1892], ["Te", "4e", -0.0009, 0.6973, 0.5707], ["Te", "4e", 0.2689, 0.0153, 0.7731], ["Te", "4e", 0.4594, 0.6717, 0.9785]], "relaxed_in": "r²SCAN+rVV10", "before_relaxation": {"source": "a calculated one from the Open Quantum Materials Database", "space_group": "P2_1/c", "cell": {"a": 8.627, "b": 11.522, "c": 8.158, "beta": 111.41}, "sites": [["Sr", "4e", 0.1348, 0.0541, 0.3171], ["Ge", "4e", 0.2871, 0.7004, 0.168], ["Te", "4e", 0.0016, 0.69, 0.5748], ["Te", "4e", 0.2619, 0.0125, 0.7565], ["Te", "4e", 0.4526, 0.6627, 0.9481]]}}, "values": {"formation_energy_eV_per_atom": -0.756, "energy_above_hull_meV_per_atom": 88, "cohesive_energy_eV_per_atom": 3.46, "band_gap_eV": 0.62, "gap_is_direct": true, "least_direct_gap_eV": 0.62, "density_g_per_cm3": 5.01, "volume_Å3_per_atom": 35.96, "magnetic_order": "none", "formation_energy_with_spin_orbit_eV_per_atom": -0.753, "band_gap_with_spin_orbit_eV": 0.53, "least_direct_gap_with_spin_orbit_eV": 0.53, "dimensions_of_bonding": 3, "is_polar": false, "nearest_neighbours_Å": {"Ge–Te": 2.54, "Sr–Te": 3.32}, "neighbours": {"Sr": "7 Te at 3.32 to 3.56 Å", "Ge": "4 Te (1 at 2.54, 1 at 2.58 and 2 at 2.66 Å) [GeTe₄ tetrahedron, angles 99 to 121°]", "Te1": "1 Ge at 2.58 Å and 3 Sr (1 at 3.34, 1 at 3.36 and 1 at 3.41 Å)", "Te2": "1 Ge at 2.54 Å and 2 Sr at 3.32 and 3.35 Å", "Te3": "2 Ge at 2.66 Å (104° apart) and 2 Sr at 3.47 and 3.56 Å"}, "shortest_distances_of_other_pairs_Å": {"Sr–Ge": 3.88}, "lowest_mixture_of_other_formulas": [{"formula": "GeTe", "space_group": "R-3m", "share_of_atoms": 0.4, "formation_energy_eV_per_atom": -0.069, "structure_is_from": "Alexandria"}, {"formula": "SrTe", "space_group": "Fm-3m", "share_of_atoms": 0.4, "formation_energy_eV_per_atom": -2.04, "structure_is_from": "the Materials Project"}, {"formula": "Te", "share_of_atoms": 0.2}], "energy_above_that_mixture_meV_per_atom": 88}, "notes_on_the_results": {"notes": ["DFT reaches this structure both by itself and after a learned potential has taken the relaxation's first steps. No distortion of lower symmetry was looked for, except any that an order of spins or orbitals brings, so the crystal may be unstable against one.", "With a gap as narrow as this crystal's, r²SCAN+rVV10 can put the wrong valley lowest, as it does in Ge.", "Through its 7 Te, Sr shares edges with 3 Sr and 3 Ge, and corners with 4 Sr and 3 Ge. Through its 4 Te, Ge shares edges with 3 Sr, and corners with 3 Sr and 2 Ge (Ge–Te–Ge 104°).", "No moments survive from a start with parallel spins.", "The band gap is direct, at Γ."], "on_the_method": {"known_error": "On compounds with a large volume per atom in our tests, it missed measured formation enthalpies by 0.06 eV per atom and volumes by 1.7% on average. Its competing phases and elements may have used any of our builds. Put on one zero, their energies agreed within 0.13 meV per atom in nine of ten, but about one magnetic run in fifty ended in another state."}}, "run_times": {"relaxation_and_ground_state": ["The learned potential PET-MAD, first guess at the structure, which DFT may not use (20 atoms): 12 s on 4 vCPUs (Intel Xeon).", "r²SCAN+rVV10 single point, 2 runs (20 atoms, spin-polarised): 9 s (16 k-points) and 13 s (12 k-points) on 16 vCPUs (AMD EPYC).", "r²SCAN+rVV10 single point (20 atoms, 20 k-points): 53 s on 4 vCPUs (Intel Xeon).", "r²SCAN+rVV10 relaxation, 3 runs (20 atoms): from 14 s (60 k-points, 2 steps) to 31 s (24 k-points, 8 steps) on 16 vCPUs, summing to 73 s.", "r²SCAN+rVV10 single point with band energies, 4 runs (20 atoms, 40 k-points): from 10 s (bands at 16 k-points) to 43 s (bands at 85 k-points) on 16 vCPUs, summing to 82 s.", "r²SCAN+rVV10+SOC single point with band energies (20 atoms, 20 k-points, bands at 13 k-points): 29 s on 16 vCPUs (AMD EPYC).", "Together these used 59 vCPU-minutes."]}}